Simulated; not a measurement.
{"formula": "Sr2WO5", "space_group": "Pnma", "property": "Seebeck coefficient against doping and temperature", "of": {"carriers": "electrons"}, "method": {"name": "Boltzmann equation at a constant relaxation time, on r²SCAN's bands with spin–orbit coupling", "program": "The DFT code and BoltzTraP2 26.3.1", "known_error": "In our only tests with gaps over 1 eV in r²SCAN, on three oxides and TiCoSb, whose gaps reach 2.2 eV, it fell short of all 14 measured coefficients, typically by a third. Our checks add no k-points between the lines that a note describes, so a value can occasionally be off by several times what they show, above all where many bands cross near an edge, as in a supercell."}, "notes": ["Each mass is that of one parabolic band with as many electrons and the same conductivity or Seebeck coefficient.", "While one sign of carrier conducts, the coefficient depends on how the relaxation time changes with energy, and not on its length. The second set of values has scattering in proportion to the density of states, which in doped crystals missed measurements by more, nearly always falling short, and sometimes had the wrong sign.", "The highest power factor is sought among the dopings of 10¹⁷ to 10²¹ per cm³ that give the coefficient the carriers' own sign, and leave the Fermi level within 0.5 eV of the gap.", "Doping only moves the Fermi level in the static crystal's bands, which is crude at 10²¹ per cm³. Phonon drag and polarons are left out, and whether the crystal can be so doped or so heated isn't calculated.", "The remaining notes are on the crystal's structure and ground state.", "A real form can lie above another if it is made at high pressure or temperature. DFT can also misrank two forms, as r²SCAN puts rutile above anatase, and hcp Co above bcc.", "In a wide-gap oxide of Ti, V, Nb, Ta, Mo or W, the gap in r²SCAN is typically 0 to 15% below the measured edge of absorption, by our tests."], "caution": "Some of these results are doubtful; see the notes after them.", "structure": {"cell": {"a": 7.21, "b": 5.548, "c": 10.946}, "sites": [["Sr", "4c", 0.021, 0.25, 0.2166], ["Sr", "4c", 0.3173, 0.25, 0.9149], ["W", "4c", 0.3124, 0.25, 0.5644], ["O", "4a", 0, 0, 0], ["O", "4c", 0.227, 0.25, 0.3955], ["O", "4c", 0.4594, 0.25, 0.7042], ["O", "8d", 0.1605, 0.002, 0.61]], "relaxed_in": "r²SCAN", "starting_structure": "a calculated one from the Materials Project"}, "values": {"net_doping_per_cm3": [1e+18, 1e+19, 1e+20, 1e+21], "seebeck_coefficient_microvolt_per_K": {"300 K": [-681, -483, -285, -88], "600 K": [-726, -528, -328, -123], "900 K": [-745, -546, -347, -140]}, "seebeck_coefficient_with_scattering_by_density_of_states_microvolt_per_K": {"300 K": [-662, -465, -275, -111], "600 K": [-742, -544, -346, -147], "900 K": [-761, -563, -364, -156]}, "seebeck_coefficient_by_axis_microvolt_per_K": {"a": {"300 K": [-630, -431, -234, -19], "600 K": [-668, -469, -270, -59], "900 K": [-723, -525, -328, -159]}, "b": {"300 K": [-684, -486, -288, -91], "600 K": [-728, -530, -331, -125], "900 K": [-746, -548, -348, -141]}, "c": {"300 K": [-633, -435, -236, -26], "600 K": [-669, -470, -270, -55], "900 K": [-692, -493, -294, -88]}}, "conductivity_over_relaxation_time_1e18_per_ohm_m_s": {"300 K": [0.017, 0.17, 1.7, 16], "600 K": [0.016, 0.16, 1.6, 15], "900 K": [0.014, 0.14, 1.4, 13]}, "conductivity_over_relaxation_time_by_axis_1e18_per_ohm_m_s": {"a": {"300 K": [0.001, 0.01, 0.097, 0.53], "600 K": [0.00061, 0.006, 0.058, 0.36], "900 K": [0.00045, 0.0045, 0.043, 0.32]}, "b": {"300 K": [0.049, 0.49, 4.8, 46], "600 K": [0.046, 0.46, 4.5, 43], "900 K": [0.042, 0.42, 4.2, 39]}, "c": {"300 K": [0.002, 0.02, 0.19, 1.1], "600 K": [0.0012, 0.012, 0.11, 0.74], "900 K": [0.00084, 0.0084, 0.081, 0.57]}}, "fermi_level_above_the_conduction_band_bottom_eV": {"300 K": [-0.14, -0.08, -0.02, 0.08], "600 K": [-0.33, -0.21, -0.09, 0.07], "900 K": [-0.53, -0.35, -0.17, 0.04]}, "conductivity_mass_in_electron_masses": {"300 K": [1.6, 1.6, 1.6, 1.8], "600 K": [1.8, 1.8, 1.8, 1.9], "900 K": [1.9, 1.9, 2.0, 2.1]}, "seebeck_mass_in_electron_masses": {"300 K": [4.3, 4.3, 4.2, 3.1], "600 K": [3.0, 3.0, 3.0, 2.3], "900 K": [2.3, 2.3, 2.3, 1.9]}, "highest_power_factor_over_relaxation_time_1e10_W_per_m_K2_s": {"300 K": 19, "600 K": 27, "900 K": 29}, "doping_at_that_power_factor_per_cm3": {"300 K": 4e+20, "600 K": 5e+20, "900 K": 6e+20}, "seebeck_coefficient_at_that_power_factor_microvolt_per_K": {"300 K": -177, "600 K": -187, "900 K": -191}, "gap_of_these_bands_eV": 3.3}, "ground_state": {"method": "r²SCAN", "program": "dft", "energy_above_hull_meV_per_atom": 13, "magnetic_order": "none"}, "notes_on_the_results": {"notes": ["The bands have a gap of 3.30 eV, against a gap of 3.34 eV without spin–orbit coupling.", "Within 0.3 eV of their bottom, the conduction bands have minima at Γ (one valley) and at the zone-boundary point k = (0.5, 0, 0.5) (one valley, 0.03 eV higher). Here k is in the reciprocal axes of the conventional cell. Valleys with a barrier of under 15 meV between them count as one. Where two bands cross, the interpolation can make the crossing look like a valley.", "The sums count the calculated bands' states within 1.2 eV of the band edges, with BoltzTraP2's limit on the Fermi function's argument (fd._FD_XMAX) set to 60. For the second set, our script finds the mean squared velocity at each energy in bins of 0.005 meV, on up to eight randomly shifted k-meshes.", "BoltzTraP2 interpolated the bands from 307 k-points that symmetry leaves distinct, and misses further points near the edges by about 1 meV. The crystal's lattice planes lie up to 10.9 Å apart, so each k-point near a band edge was put on a line of 12 across the zone, at right angles to those planes. As a check, the sums were repeated with lines of half as many, and with a Fourier series that is smoother from one line to the next, each time with other random shifts. That changes the given tables of Seebeck coefficients and conductivities by 4% or less, with a coefficient's size taken as at least 86 μV/K and at most 500.", "The values without an axis are for grains of all orientations side by side. It can conduct under 5% as well along a and along c as it does at best, so the coefficient there is of little use.", "The remaining notes are on the crystal's structure and ground state.", "The crystal lies 13 meV per atom above another structure of this formula, one from our own calculations in space group C2/m."]}, "run_times": {"this_property": ["r²SCAN+SOC single point with band energies, 5 runs (32 atoms, 24 k-points): from 36 s (bands at 26 k-points) to 2.9 min (bands at 81 k-points) on 16 vCPUs, summing to 8.0 min.", "BoltzTraP2, band interpolation and Boltzmann transport, 3 runs (32 atoms, 30 bands): from 23 s (203 irreducible k-points) to 28 s (307 irreducible k-points) on 4 vCPUs (AMD EPYC), summing to 77 s.", "BoltzTraP2, band interpolation and search for valleys (32 atoms, 30 bands, 151 irreducible k-points): 3 s on 4 vCPUs (AMD EPYC).", "Together these used 2.2 vCPU-hours."]}}